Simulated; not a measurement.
{"material": "amorphous In₃₇Sn₃₂Ga₃₁ oxide", "family": "amorphous oxide semiconductors", "design": {"base": "In", "second": "Sn", "second_percent": 32, "third": "Ga", "third_percent": 31, "fourth": null, "fourth_percent": 0}, "nominal_atomic_percent": {"Ga": 11.65, "In": 13.91, "O": 62.41, "Sn": 12.03}, "method": "One cell of this glass, which learned potentials quenched from the melt and DFT then relaxed. One cell's values scatter about the glass's. Springs kept the hot anions from pairing. So fast a quench leaves more disorder than a real glass has, and the composition may really crystallise or unmix. VASP then calculated the cells in r²SCAN+rVV10 at one k-point, without spin. A cell counts as relaxed if no force is over 0.15 eV/Å. A learned potential proposes how the ions follow a strain or a field, and directions in which it slides are pinned. That can leave one cell's modulus a fifth too high. The moduli are Voigt's averages, an upper bound. Neighbours are counted within 1.32 times the cation's usual distance to its three nearest anions, and their means are over the cations. The mean bond length averages each kind of bond's median. The formation energy is from the elements' crystals and molecules, whose runs had their own cutoff and k-meshes, with no correction. The electrons' responses are plain r²SCAN's. ε∞ is from our DFT code, by perturbation theory on a 3×3×3 mesh, with the cells as VASP had relaxed them. The ions' part of κ is VASP's, with Born charges from a finite field at one k-point. The spectrum is VASP's, of independent electrons on a 3×3×3 mesh, with the empty bands raised by HSE06's shift. Tauc's line is fitted where α is 30,000 to 200,000 per cm, and no gap is given where it ends well below the cells' lowest transitions. The index is at 633 nm, from our DFT code's ε∞, with that spectrum's dispersion.", "check_against_measurements": {"summary": "Against measurements on dense films and bulk glasses of oxides and oxynitrides, this method's mean error, and its root-mean-square error in a change, were: density 1% low and 5% (45 cases); Young's modulus 18% low and 21% (29 cases); index 1% high and 3% (34 cases); dielectric constant κ 3% low and 37% (76 cases); Tauc gap 13% low and 23% (31 cases, and 1 with no value). Over amorphous materials of all sorts, they were 1% high and 2% for 50 bond lengths, and 1% high and 13% for 53 coordination numbers. No formation energy or thermal conductivity was compared. Those cases had ε∞ from VASP's finite field at one k-point, so the index and κ with our DFT code's ε∞ haven't been compared with measurements.", "properties": {"density": {"bar": "met", "least_change_taken_as_resolved": "12%"}, "Young's modulus": {"bar": "missed, with an error in a change of 21% (23% among films), against a bar of 11% and 64% for predicting no change", "least_change_taken_as_resolved": "26%"}, "refractive index": {"bar": "missed, with an error in a change of 4.1% among films, against a bar of 3.5% and 19% for predicting no change", "least_change_taken_as_resolved": "7%"}, "dielectric constant κ": {"bar": "missed, with an error in a change of 37% (45% among films), against a bar of 15% and 90% for predicting no change", "least_change_taken_as_resolved": "57%"}, "mean bond length": {"bar": "missed, with an error in a change of 2.7% among films, against a bar of 2% and 22% for predicting no change", "least_change_taken_as_resolved": "4%"}, "mean coordination number": {"bar": "missed, with an error in a change of 13% (15% among films), against a bar of 10% and 69% for predicting no change", "least_change_taken_as_resolved": "17%"}}}, "atoms_in_the_cell": {"Ga": 12, "In": 14, "O": 63, "Sn": 12}, "density_g_per_cm3": 6.26, "youngs_modulus_gpa": 109.104, "mean_coordination": 5.368, "mean_bond_length_angstrom": 2.055, "formation_energy_ev_per_atom": -1.831, "static_dielectric_constant": 16.051, "refractive_index": 2.087, "bulk_modulus_gpa": 98.717, "shear_modulus_gpa": 41.459, "electronic_dielectric_constant": 4.137, "hse06_gap_between_levels_at_gamma_ev": 2.17, "failures": [], "structure_from_the_learned_potential": {"cubic_cell_side_angstrom": 10.94, "positions_angstrom": {"Ga": [[9.487, 5.26, 3.336], [6.61, 0.838, 1.706], [4.061, 7.429, 5.058], [10.045, 1.985, 7.387], [0.789, 10.038, 6.402], [1.231, 1.528, 4.014], [3.315, 0.981, 1.183], [8.683, 7.738, 10.319], [0.743, 3.83, 8.482], [7.408, 3.885, 1.608], [3.674, 3.678, 3.191], [10.31, 4.756, 0.425]], "In": [[3.744, 10.525, 5.744], [4.475, 6.816, 10.741], [1.41, 6.304, 3.053], [6.077, 7.78, 7.77], [6.087, 1.67, 6.813], [7.963, 2.413, 9.899], [2.969, 3.199, 6.468], [0.667, 6.8, 9.65], [0.094, 1.575, 1.269], [9.864, 8.598, 2.049], [2.587, 1.106, 8.909], [3.035, 8.66, 8.633], [0.993, 6.429, 6.275], [10.42, 10.521, 9.877]], "O": [[1.647, 0.193, 5.191], [10.438, 1.6, 3.31], [1.542, 10.092, 9.832], [5.325, 3.721, 3.893], [6.486, 5.406, 1.571], [10.444, 10.7, 7.56], [7.829, 8.723, 6.241], [8.493, 3.737, 3.198], [6.721, 2.404, 0.824], [3.203, 3.241, 8.669], [3.786, 2.754, 1.605], [2.434, 7.541, 10.657], [9.645, 6.022, 9.915], [9.783, 6.444, 7.029], [2.407, 10.182, 7.402], [4.788, 6.265, 8.707], [7.718, 0.767, 3.193], [4.098, 4.741, 10.693], [0.859, 2.035, 8.088], [4.918, 0.426, 2.343], [0.998, 8.209, 2.425], [5.512, 6.498, 4.387], [6.448, 10.097, 7.958], [6.399, 8.953, 3.266], [1.483, 4.575, 6.998], [6.879, 10.567, 0.352], [1.911, 1.904, 10.832], [4.985, 3.939, 6.768], [6.997, 4.169, 9.023], [3.191, 9.918, 1.194], [10.331, 5.992, 1.871], [8.826, 9.361, 9.285], [9.054, 8.974, 3.91], [2.559, 6.413, 4.862], [1.034, 4.746, 10.088], [2.447, 2.956, 4.447], [8.553, 0.327, 5.658], [4.365, 8.302, 6.674], [0.556, 3.653, 1.403], [10.717, 6.037, 4.483], [9.764, 3.77, 8.321], [3.932, 1.347, 6.891], [10.624, 8.205, 10.822], [10.297, 2.558, 5.7], [1.596, 7.382, 7.988], [3.653, 9.042, 4.184], [7.494, 7.04, 9.083], [9.777, 1.427, 10.513], [8.762, 3.863, 0.355], [8.139, 6.392, 3.996], [5.792, 0.063, 5.369], [4.974, 7.639, 1.626], [7.124, 5.895, 6.671], [4.874, 8.783, 9.597], [1.864, 0.978, 2.38], [6.029, 1.725, 8.935], [8.44, 1.333, 8.06], [10.778, 10.338, 1.145], [2.782, 5.063, 2.205], [7.346, 2.969, 5.654], [4.032, 0.592, 10.324], [0.18, 8.428, 5.756], [8.122, 7.827, 1.181]], "Sn": [[2.44, 3.804, 0.5], [9.286, 7.548, 5.387], [8.446, 5.402, 8.223], [8.422, 10.286, 7.518], [8.834, 2.074, 4.449], [6.226, 4.72, 5.322], [1.489, 9.128, 0.702], [4.571, 9.416, 2.478], [6.703, 7.028, 2.611], [7.411, 10.132, 4.5], [4.956, 4.247, 8.864], [5.719, 10.733, 9.728]]}}, "structure_relaxed_by_dft": {"cubic_cell_side_angstrom": 10.896, "positions_angstrom": {"Ga": [[9.444, 5.24, 3.324], [6.306, 0.989, 1.958], [4.071, 7.366, 4.899], [9.965, 2.252, 7.404], [0.762, 9.91, 6.435], [1.172, 1.532, 3.983], [3.25, 0.965, 1.151], [8.618, 7.862, 10.308], [1.083, 3.681, 8.528], [7.303, 3.863, 1.674], [3.717, 3.648, 3.117], [10.292, 4.742, 0.42]], "In": [[3.636, 10.514, 5.547], [4.497, 6.681, 10.719], [1.395, 6.238, 2.964], [6.133, 7.408, 7.538], [5.962, 1.566, 6.854], [7.931, 2.552, 9.874], [2.978, 3.212, 6.336], [0.631, 6.803, 9.479], [0.032, 1.596, 1.266], [9.853, 8.683, 2.136], [2.668, 0.998, 8.83], [3.227, 8.421, 8.416], [1.041, 6.291, 6.172], [10.349, 10.559, 9.786]], "O": [[1.515, 0.221, 5.22], [10.317, 1.634, 3.304], [1.56, 10.172, 9.732], [5.439, 3.654, 3.692], [6.519, 5.46, 1.44], [10.276, 10.113, 7.685], [7.745, 8.687, 6.308], [8.301, 3.799, 3.345], [6.662, 2.352, 0.845], [3.059, 3.237, 8.576], [3.817, 2.713, 1.54], [2.444, 7.531, 10.495], [9.628, 6.018, 9.993], [9.853, 6.48, 7.054], [2.462, 9.971, 7.284], [4.817, 6.138, 8.645], [7.605, 0.792, 3.27], [4.145, 4.637, 10.605], [0.763, 1.856, 8.133], [4.656, 0.546, 2.67], [0.998, 8.125, 2.231], [5.547, 6.376, 4.331], [6.266, 10.541, 7.937], [6.358, 8.86, 3.379], [1.368, 4.392, 6.855], [6.258, 10.261, 0.952], [1.97, 1.872, 10.743], [4.892, 4.052, 6.65], [7.11, 4.424, 9.17], [3.217, 9.909, 1.119], [10.319, 5.967, 1.87], [8.167, 9.741, 9.626], [9.067, 9.058, 3.995], [2.593, 6.295, 4.743], [1.106, 4.775, 10.063], [2.462, 2.931, 4.337], [8.493, 0.332, 5.734], [4.459, 8.128, 6.563], [0.606, 3.638, 1.404], [10.699, 5.96, 4.463], [9.853, 3.832, 8.426], [3.809, 1.333, 6.811], [10.484, 8.394, 10.366], [10.19, 2.673, 5.674], [1.755, 7.144, 7.872], [3.648, 8.978, 4.044], [7.692, 7.211, 8.859], [9.633, 1.414, 10.551], [8.78, 3.767, 0.552], [8.188, 6.496, 3.948], [5.703, 0.025, 5.348], [4.961, 7.6, 1.61], [7.245, 5.761, 6.576], [5.03, 8.56, 9.504], [1.777, 0.969, 2.345], [5.893, 2.258, 8.829], [8.48, 1.388, 8.113], [10.757, 10.283, 1.117], [2.855, 5.068, 2.127], [7.241, 2.859, 5.705], [4.235, 0.563, 10.193], [0.281, 8.329, 5.621], [8.142, 7.883, 1.228]], "Sn": [[2.465, 3.783, 0.474], [9.292, 7.56, 5.409], [8.563, 5.43, 8.243], [8.265, 10.303, 7.595], [8.738, 2.064, 4.487], [6.249, 4.602, 5.241], [1.523, 9.126, 0.564], [4.679, 9.452, 2.356], [6.7, 7.015, 2.598], [7.352, 10.086, 4.562], [5.023, 4.102, 8.812], [5.86, 10.353, 9.9]]}}, "run_times": ["r²SCAN response to a field in our DFT code, 4 runs (101 atoms): 28 to 38 s each on one H100."]}